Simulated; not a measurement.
{"formula": "Ti2TaSb", "space_group": "P4/mmm", "property": "magnetic ground state among collinear orders", "method": {"name": "r²SCAN", "program": "dft", "known_error": "On metals with no moment on V to Ni or in an f shell in our tests, it told rightly whether a magnet has a net moment or is an antiferromagnet in 4 of 7, gave moments to 7 of 18 that have no magnetic order, and made weak magnets' moments several times too large. Its competing phases and elements may have used any of our builds. Put on one zero, their energies agreed within 0.13 meV per atom in nine of ten, but about one magnetic run in fifty ended in another state."}, "notes": ["The moments are spins alone, and a site's is that within a sphere whose radius is about 0.4 of its atom's shortest bond.", "The values with spin–orbit coupling rest on a further run, with no atom moved and the spins started along c. All the others leave it out.", "The polarisation is averaged over about 0.1 eV."], "caution": "Some of these results are doubtful; see the notes after them.", "structure": {"cell": {"a": 3.466, "c": 5.989}, "sites": [["Ti", "2g", 0, 0, 0.2462], ["Ta", "1c", 0.5, 0.5, 0], ["Sb", "1d", 0.5, 0.5, 0.5]], "relaxed_in": "r²SCAN", "starting_structure": "a calculated one from the Alexandria database"}, "values": {"magnetic_order": "ferromagnetic", "kind_of_order_is_decided_in_this_method": false, "net_moment_μB_per_formula_unit": 0.29, "magnetisation_T": 0.047, "site_moments_μB": {"Ti": 0.12}, "spin_polarisation_at_fermi_level_percent": 24, "with_spin_orbit": {"net_spin_moment_μB_per_formula_unit": 0.27}, "without_it_on_the_same_k_points": {"net_spin_moment_μB_per_formula_unit": 0.27}, "list_of_orders": [{"order": "parallel spins", "energy_meV_per_magnetic_atom": -2.4}, {"order": "no moments", "energy_meV_per_magnetic_atom": 0}]}, "ground_state": {"method": "r²SCAN", "program": "dft", "energy_above_hull_meV_per_atom": 60}, "notes_on_the_results": {"notes": ["By their coarse meshes of k-points, the list's energies can be several meV off.", "The magnetic order is undecided, since the lowest states are too close to rank with confidence. The values are for one of them. DFT often gives a metal weak moments that the real one lacks, so this one's may not be real.", "No state is clearly lower than this one, of those found from eight collinear starts. The list's distances and energies, per Ti, are from rougher runs with fewer k-points, on the structure relaxed from parallel spins. With the two compared states relaxed and with the full k-points, the best other state lies 1.6 meV per Ti higher. One rougher run, whose opposed spins are slight within the atomic spheres, ended 2.1 meV per Ti above parallel spins, and isn't counted among the other states."]}}